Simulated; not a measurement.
{"property": "adsorption energy", "adsorbate": "Cl2", "adsorbate_name": "chlorine", "adsorbate_formula": "Cl2", "surface": "bare anatase TiO₂(101)", "series": ["Adsorption of the halogens on bare anatase TiO₂(101), changing the halogen", "Adsorption of chlorinating gases on bare anatase TiO₂(101), changing the gas", "Adsorption of Cl2 on bare oxides, changing the oxide"], "definition": "The energy of the slab with one adsorbate, less those of the relaxed clean slab and the free adsorbate, so that a negative one means binding. It has no zero-point, thermal or spin–orbit term.", "method": "Plane-wave PAW DFT, with a dipole correction and Gaussian smearing of 0.01 eV, extrapolated to none. r²SCAN+rVV10 relaxed the slabs at a cutoff of 570 eV with the Γ point. rev-vdW-DF2, RPBE-D3, HSE06-D3 and ωB97M-V are self-consistent single points on those structures, at 510 eV (570 for ωB97M-V). D3 is the dftd3 library's, with zero damping for RPBE and Becke–Johnson damping for HSE06. The free adsorbate is in a box, at Γ. The DFT code's cutoffs are the middle of a smooth edge, and its single points have its search for lower electronic states. The slab's runs have no spin, and that with the adsorbate was tested for a magnetic state.", "slab": "The slab was cut from the bulk crystal, with 4 corrugated layers, of which the lowest is held. Its back is bare and relaxed. Its cell has 96 O and 48 Ti, and one adsorbate on one side, which is 0.86 per nm².", "search": "The learned potential PET-MAD with D3 proposed poses from 80 starts and 24 further moves. DFT took a few steps in 9 trials, and went on to relax 4. The search was for the whole molecule, and didn't look for its reactions, whose products may lie much lower. Starts were put in contact, so a barrier may lie between the gas and a structure here.", "known_errors": "Against 25 measured energies of small molecules on bare MgO, TiO₂ and ZnO, r²SCAN+rVV10 passed our check. It missed them by 0.12 eV on average (20% of their mean), always binding too strongly, and changes between like cases by 0.08 eV (23%). The other methods' errors in the energies were 9% in rev-vdW-DF2, 17% in RPBE-D3, 24% in HSE06-D3 and 19% in ωB97M-V. None of those adsorbates had Cl, so this case counts as unchecked. In 76 adsorptions of molecules on silicon and, less often, its oxide and nitride, mostly weak ones, the mean differences from our values corrected to CCSD(T) were 8% (0.05 eV) for r²SCAN+rVV10, 10% for rev-vdW-DF2, 12% for ωB97M-V, 15% for RPBE-D3 and 17% for HSE06-D3. In 70 random cases, two searches that were at least as thorough as this one differed by over 0.05 eV in five (by up to 1.2 eV, or about 50%), and in a sixth only one of them found a minimum with the molecule whole. So a lower structure is missed in a few per cent or more. In 25 cases, 1.3 to 2 times the area moved the energy by 0.02 eV on average (1%), and 0.19 at most. In 27 cases on nine crystalline faces, a slab half as thick again moved it by 0.01 eV on average (1%) and 0.08 at most, but on rutile TiO₂(110) the thickness moved it by up to 0.3 eV (12%).", "adsorption_energy_eV": {"r²SCAN+rVV10": -0.45, "rev-vdW-DF2": -0.36, "RPBE-D3": -0.31, "HSE06-D3": -0.46, "ωB97M-V": -0.43}, "agreement": "The 5 functionals agree on the sign. They span 0.15 eV, or 33% of r²SCAN+rVV10's value.", "in_r²SCAN+rVV10": {"geometry": {"about": "A bond here is a distance within 0.4 Å of the sum of two covalent radii, or 0.3 Å with H.", "binding": "1 of its Cl is bonded to 1 Ti of the surface.", "bonds_to_the_surface": {"adsorbate Cl to surface Ti (which had bonds to 5 O)": {"ang": [2.84], "bond_index_ICOBI": [0.15]}}, "height_of_its_lowest_Cl_over_the_outermost_O_ang": 1.76, "its_most_changed_bonds_free_and_adsorbed_ang": {"Cl–Cl": [[1.99, 1.992]]}, "largest_move_in_the_slab_but_for_H_ang": {"Ti": 0.05}, "shortest_distance_to_its_periodic_images_ang": 9.71}, "parts_of_the_energy_eV": {"straining_the_slab": 0.02, "straining_the_adsorbate": 0.0, "joining_the_two_in_those_shapes": -0.47}, "rVV10's_term_within_the_whole_eV": -0.2, "bader_charges_e": {"net_on_the_adsorbate's_atoms": 0.03, "at_its_closest_bonds_before_and_after": {"adsorbate Cl": [0.0, 0.0], "surface Ti (which had bonds to 5 O)": [2.29, 2.3]}}, "dipole_of_the_free_adsorbate_debye": 0.0, "shift_of_the_vacuum_level_on_adsorption_eV": -0.26, "vibrations": {"about": "Harmonic and unscaled. The slab is fixed but for atoms bonded to the adsorbate (unless 6.5 or more times as heavy as their partner), so some modes are partly the slab's. The zero-point change is with all of it fixed. The adsorbed list has only modes with over 12% of their kinetic energy on the adsorbate. Modes against the surface are rough, and those under 100 cm⁻¹ aren't listed.", "free_per_cm": [554], "adsorbed_per_cm": [544, 125], "change_of_zero_point_energy_on_adsorption_eV": 0.02}, "other_relaxed_structures": [{"binding": "1 of its Cl is bonded to 1 Ti of the surface.", "closest_bonds": ["adsorbate Cl to surface Ti (which had bonds to 5 O), 2.79 Å"], "energy_from_the_same_zero_eV": -0.41}], "structure": {"about": "In Å, from the slab's nearest atom, with z along the outward normal.", "cell_ang": [[11.325, 0.0, 0.0], [0.0, 10.247, 0.0], [0.0, 0.0, 30.0]], "adsorbate": ["Cl -0.07 -1.17 2.59", "Cl 1.58 -0.46 3.45"], "nearest_atoms_of_the_slab": ["Ti 0.00 0.00 0.00", "O -1.90 -0.51 0.18", "O 1.90 -0.49 0.14", "O 0.01 1.62 0.84", "O 0.00 -1.94 -0.62", "O -1.87 -3.50 0.82", "O 1.88 -3.51 0.81", "Ti -1.89 -2.34 -0.61", "Ti 1.89 -2.34 -0.60", "O 3.77 1.60 0.83"]}}, "orbital_levels_from_the_vacuum_eV": {"about": "A thin slab's edges differ from a thick crystal's, and may be those of either face. An empty level within 1.2 eV of the vacuum is left out.", "r²SCAN+rVV10": {"clean_slab_over_the_whole_zone": {"highest_filled": -7.73, "lowest_empty": -4.96}, "free_adsorbate": {"highest_filled": -7.58, "lowest_empty": -4.12}, "clean_slab_on_the_mesh": {"highest_filled": -7.85, "lowest_empty": -4.96}, "with_the_adsorbate_on_the_mesh": {"highest_filled": -7.59, "lowest_empty": -4.71, "shares_of_those_on_the_adsorbate": [0.0, 0.01]}}, "HSE06": {"clean_slab_over_the_whole_zone": {"highest_filled": -8.46, "lowest_empty": -4.55}, "free_adsorbate": {"highest_filled": -8.32, "lowest_empty": -3.57}, "clean_slab_on_the_mesh": {"highest_filled": -8.58, "lowest_empty": -4.55}, "with_the_adsorbate_on_the_mesh": {"highest_filled": -8.32, "lowest_empty": -4.29, "shares_of_those_on_the_adsorbate": [0.0, 0.0]}}}, "runs_below": "They are those on the slab with its adsorbate, and any that ran out of memory. The references' had like inputs, and are left out with their warnings. The first steps were stopped after six on purpose, which the DFT code can call a failure.", "run_times": ["search for poses with the learned potential PET-MAD-S 1.6.0 and D3 (146 atoms): 1,736 s on 16 vCPUs (AMD EPYC).", "r²SCAN+rVV10 first steps from several poses in the DFT code, 3 runs (146 atoms): 129 to 520 s each on 8 vCPUs (AMD EPYC).", "r²SCAN+rVV10 relaxation, 3 runs (146 atoms): 51 to 326 s each on 8 vCPUs (AMD EPYC).", "r²SCAN+rVV10 forces at displaced structures, for vibrations, in the DFT code (146 atoms): 834 s on 8 vCPUs (AMD EPYC).", "r²SCAN+rVV10 single point, 2 runs (146 atoms): 299 to 393 s each on 8 vCPUs (AMD EPYC).", "rev-vdW-DF2 and RPBE single points (146 atoms): 74 s on 8 vCPUs (AMD EPYC).", "HSE06 single point (146 atoms): 22 s on one H200.", "ωB97M-V single point (146 atoms): 32 s on one H200."]}